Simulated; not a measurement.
{"formula": "MnAuSn", "space_group": "F-43m", "property": "shifts of the vibrations at Γ with pressure", "method": {"name": "harmonic modes at Γ, from force constants by displacements in r²SCAN, in cells with 2% less and more volume, with the shape and atoms relaxed, in the same magnetic order", "program": "The DFT code, with our own scripts for the modes and their slopes", "known_error": "In our only test on a metal, Sb, the slope was nearly twice the measured one, while in 14 insulators without moments, half of 62 measured slopes, all under 10 cm⁻¹ per GPa, were met within 0.4."}, "notes": ["A Grüneisen parameter is −d ln ν/d ln V, and a slope is that times the frequency over the bulk modulus, both at zero pressure and 0 K.", "In our tests, two codes' Grüneisen parameters differed by up to 0.15 for lines above 170 cm⁻¹, and mostly by up to 0.4 for those from 90 to 150, and none under 90 was compared. For a line near 90 cm⁻¹ that pressure softens fast, they were −5.9 and −4.4.", "In our tests on 20 non-magnetic metals in r²SCAN, 1.5 times the k-points along each axis changed the highest line's Grüneisen parameter by 3% or less in 18, and by 10 and 14% in the other two.", "The k-points can move a metal's low modes far: in our tests a denser mesh raised one by half in one metal, and made a large imaginary one real in another.", "The values leave out spin–orbit coupling.", "The remaining notes are on the crystal's structure and ground state.", "r²SCAN can give a metal moments that are too large, or that the real one lacks, and can choose the wrong order.", "r²SCAN's large moments on Mn made several metals' volumes over 5% too large in our tests."], "caution": "Some of these results are doubtful; see the notes after them.", "structure": {"cell": {"a": 6.344}, "sites": [["Mn", "4a", 0, 0, 0], ["Au", "4c", 0.25, 0.25, 0.25], ["Sn", "4b", 0.5, 0.5, 0.5]], "relaxed_in": "r²SCAN", "starting_structure": "a calculated one from the Materials Project"}, "values": {"highest_mode_slope_cm-1_per_GPa": 4.0, "highest_mode_gruneisen_parameter": 2.3, "least_gruneisen_parameter_of_modes_from_50_cm-1": 2.0, "modes": [{"frequency_cm-1": 147, "symmetry": "T2", "allowed_in": "Raman and infrared", "gruneisen_parameter": 2.0, "slope_cm-1_per_GPa": 3.3, "kinetic_energy_and_motion": "Sn 62%, Mn 26%"}, {"frequency_cm-1": 158, "symmetry": "T2", "allowed_in": "Raman and infrared", "gruneisen_parameter": 2.3, "slope_cm-1_per_GPa": 4.0, "kinetic_energy_and_motion": "Mn 59%, Au 35%"}], "bulk_modulus_GPa": 92}, "ground_state": {"method": "r²SCAN", "program": "dft", "energy_above_hull_meV_per_atom": 0, "magnetic_order": "ferromagnetic"}, "notes_on_the_results": {"notes": ["If it's really a metal, free electrons largely hide the infrared lines.", "A separate calculation of its harmonic spectrum, by frozen waves, found no imaginary mode at its own wavevectors."]}, "run_times": {"this_property": ["r²SCAN relaxation in a fixed cell, 3 runs (3 atoms, 15×15×15 k-mesh, spin-polarised, 1 step): 6 to 9 s each on 16 vCPUs (AMD EPYC), summing to 22 s.", "r²SCAN finite-difference Γ-point phonons with their ground state, 3 runs (3 atoms, 15×15×15 k-mesh, spin-polarised): 58 to 87 s each on 16 vCPUs (AMD EPYC), summing to 3.8 min.", "Together these used 67 vCPU-minutes."]}}